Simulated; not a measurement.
{"material": "amorphous SiO₂/largely crystalline HfO₂ with an oxide layer of 75% La and 25% Tl", "family": "dipole layers between amorphous silica and largely crystalline hafnia", "design": {"dopant": "Tl", "codopant": "La", "share": 75}, "added_cations_1e14_per_cm2": {"La": 5.44, "Tl": 1.81}, "method": "Learned potentials made this structure. NEP89 quenched the two films, and PET-MAD relaxed them, and then, with every mass set to 25 u, melted the middle of the stack at 5000 K, held it at 3200 K for 4.5 ps, cooled it to 1400 K in 9 ps and then to 100 K, and relaxed it. r²SCAN at 500 eV (PAW, Γ point, dipole correction) then relaxed it for up to 12 steps, towards 0.12 eV/Å. Atoms tagged 0 stayed where the potentials put them, and those tagged 2 moved as one body. The undoped stacks' and crystalline oxides' values were calculated beforehand in the DFT code, with the same PAW files. A threshold shift is the vacuum step of a blank, which is the same stack with a layer of HfO₂, less this stack's.", "check_against_measurements": "This method missed its check: for six elements, differences between mean shifts were 0.32 V off, where 0.25 was allowed and predicting no change gives 0.44. That supports a large change's direction, and not its size. The other quantities are unchecked. No measured shift was compared for Tl.", "limits": "There is no silicon channel, gate metal or fixed charge, and the layer was put at the interface by hand. The potentials have no explicit long-range electrostatics. PET-MAD's energies favour large dipoles more than r²SCAN's do, so it probably exaggerates differences between layers. The slab's free faces can set its gap. The melt's height is fixed by an assumed volume for each oxide, which the added thickness mostly repeats.", "note": "This is one small glass. Its step scatters from glass to glass by 0.6 to 1.2 V, depending on the layer, so only the mean of many is a prediction. A state's shares are as the DFT code divides it among the atoms, and another division would give other shares.", "zero_of_the_shifts": "The blank only adds HfO₂ to HfO₂, which should shift nothing, yet its vacuum step lies 0.26 ± 0.05 V from that of the stack with no layer, for an unknown cause. So the zero of these shifts is unsure by about that much, and those from the blank were mostly more negative than the measured ones.", "threshold_shift_of_all_cells_V": {"mean": -0.825, "standard_error": 0.069, "cells": 127, "mean_from_the_stack_with_no_layer": -0.556}, "r2SCAN": {"vacuum_step_hafnia_less_silica_eV": -1.097, "slab_gap_eV": 4.041, "highest_filled_state_shares": {"O": 0.89, "Si": 0.03, "Hf": 0.0, "La": 0.01, "Tl": 0.06}, "lowest_empty_state_shares": {"O": 0.39, "Si": 0.0, "Hf": 0.6, "La": 0.0, "Tl": 0.0}, "threshold_shift_V": -0.526, "largest_force_left_eV_per_angstrom": 1.023, "dopants": {"La": {"effective_coordination_number": 5.94, "oxygen_bond_angstrom": 2.457, "share_of_its_oxygens_on_Si": 0.41, "share_of_its_oxygens_on_Hf": 0.62}, "Tl": {"effective_coordination_number": 3.12, "oxygen_bond_angstrom": 2.704, "share_of_its_oxygens_on_Si": 0.83, "share_of_its_oxygens_on_Hf": 0.17}}, "Si_O_Si_bridges": 43, "oxygens_on_one_Si": 10, "O_O_bonds": 0}, "structure_from_the_learned_potentials": {"cell_angstrom": [10.5, 10.5, 29.0], "elements": "O Si O Si O O O Si Si Si Si O O O O O O O Si O O O O O O O O Si Si O O O Si Si Si Si O O O O O Si O Si Si O O Si O O O Si Si Si O O Si O O O O O O O O O O Si Si O O Si O O O O Hf O Hf O Hf O O O O O O O Hf O O O O Hf O Hf Hf Hf Hf Hf O O O O O O O O Hf Hf O O O O O O O O Hf Hf O O Hf O Hf O O Hf O Hf O Hf O O Hf O Hf O Hf Hf O Hf O O La O La O La O Tl O La O O O O O Tl La La O", "tags": "111000110111011110001100110111010010110011110001111000000001000001000001122112111111121221121221221122221211112111222112122222222112112122121122111111111111111111", "positions_angstrom": [[7.777, 2.409, 11.756], [7.372, 2.816, 15.199], [6.612, 2.727, 9.516], [8.991, 2.382, 6.287], [5.299, 9.043, 7.186], [9.316, 6.219, 5.201], [5.444, 0.918, 18.104], [9.23, 1.631, 11.276], [4.609, 7.704, 7.769], [1.536, 2.199, 9.71], [6.237, 2.612, 11.092], [3.965, 9.523, 11.134], [9.418, 9.768, 7.548], [0.121, 2.256, 10.525], [6.788, 5.788, 9.625], [2.284, 7.44, 10.778], [4.132, 5.266, 9.589], [3.86, 3.095, 8.074], [1.38, 1.75, 6.646], [6.755, 5.609, 5.193], [6.1, 2.538, 14.227], [4.862, 7.686, 9.341], [10.026, 8.776, 5.2], [5.055, 3.831, 5.934], [8.935, 2.401, 14.994], [8.588, 0.9, 9.929], [8.08, 2.36, 7.641], [3.583, 8.019, 11.613], [9.398, 5.72, 11.711], [7.949, 5.985, 12.355], [10.437, 7.407, 7.399], [5.244, 1.244, 11.021], [5.292, 5.45, 5.867], [2.692, 6.386, 6.218], [3.968, 0.456, 10.34], [8.342, 5.941, 8.827], [4.811, 6.852, 11.597], [9.326, 5.435, 10.009], [0.071, 2.704, 6.559], [8.96, 0.892, 5.582], [1.974, 3.804, 9.603], [1.728, 9.265, 13.42], [10.314, 7.093, 11.731], [0.782, 8.122, 10.993], [9.948, 10.167, 6.05], [8.339, 5.241, 7.386], [8.464, 3.611, 5.368], [7.516, 1.544, 8.888], [9.657, 0.849, 12.595], [1.146, 9.406, 11.904], [5.502, 3.875, 11.706], [4.161, 2.634, 6.552], [5.199, 0.071, 7.701], [8.218, 5.172, 5.767], [0.951, 0.298, 6.048], [2.693, 2.35, 5.88], [10.4, 7.28, 5.768], [2.547, 5.174, 7.311], [3.906, 0.121, 8.679], [0.048, 8.66, 9.662], [8.208, 7.57, 8.667], [5.4, 6.366, 7.234], [3.919, 6.022, 5.184], [6.625, 0.3, 8.409], [1.715, 1.569, 8.209], [2.628, 1.36, 10.599], [4.995, 1.237, 6.575], [9.597, 8.398, 8.398], [3.162, 4.442, 8.639], [3.12, 7.67, 7.112], [1.366, 6.71, 5.366], [5.317, 6.274, 10.053], [5.504, 4.084, 18.041], [1.901, 9.705, 23.812], [1.902, 6.207, 23.816], [0.223, 4.456, 18.034], [4.31, 4.305, 19.625], [1.899, 2.705, 23.812], [6.995, 9.849, 17.38], [0.318, 6.19, 20.073], [4.143, 0.896, 19.639], [5.499, 9.745, 20.204], [1.112, 6.454, 16.242], [5.093, 6.217, 20.026], [7.967, 0.714, 18.566], [4.306, 4.457, 21.803], [2.869, 7.649, 18.288], [9.556, 4.463, 21.802], [3.052, 7.956, 23.388], [5.487, 9.942, 15.799], [10.485, 9.745, 20.098], [9.559, 7.955, 21.803], [0.493, 8.617, 14.272], [3.048, 0.956, 23.385], [6.827, 0.958, 21.999], [1.407, 6.219, 18.197], [0.466, 9.705, 22.283], [5.717, 6.207, 22.287], [4.436, 8.132, 19.59], [9.293, 7.786, 19.713], [9.553, 0.962, 21.8], [1.581, 4.457, 21.998], [9.592, 9.709, 23.751], [9.59, 2.71, 23.752], [8.198, 4.037, 17.909], [9.594, 6.207, 23.758], [8.703, 9.612, 16.152], [1.311, 9.501, 16.526], [1.448, 9.822, 18.452], [9.348, 4.437, 19.595], [6.831, 4.458, 21.997], [3.034, 2.646, 19.758], [0.308, 2.758, 20.06], [10.199, 4.638, 12.609], [4.302, 0.957, 21.802], [7.153, 6.207, 23.816], [4.343, 9.708, 23.76], [2.756, 4.724, 18.395], [6.879, 2.569, 18.525], [8.298, 0.958, 23.384], [2.973, 9.698, 19.802], [4.343, 6.204, 23.756], [8.302, 7.956, 23.387], [1.586, 7.956, 21.997], [3.049, 4.455, 23.387], [7.15, 2.709, 23.814], [6.833, 7.956, 21.998], [5.713, 2.708, 22.286], [7.152, 9.706, 23.813], [9.5, 1.122, 19.741], [0.278, 1.038, 18.16], [5.714, 9.706, 22.287], [7.907, 8.527, 18.575], [5.471, 8.263, 17.829], [0.463, 2.707, 22.283], [2.814, 0.955, 17.906], [8.3, 4.458, 23.386], [1.577, 0.956, 21.996], [1.573, 2.758, 18.256], [0.465, 6.208, 22.287], [5.536, 2.633, 20.167], [10.197, 8.141, 16.078], [4.308, 7.962, 21.805], [4.34, 2.706, 23.755], [9.962, 4.588, 15.626], [8.899, 6.616, 16.179], [0.223, 0.892, 15.231], [8.253, 2.75, 20.068], [3.941, 8.062, 15.938], [2.252, 0.107, 14.125], [7.469, 10.41, 13.307], [3.064, 8.196, 13.205], [6.885, 6.039, 17.329], [1.294, 2.758, 16.201], [5.32, 6.493, 15.439], [7.482, 4.452, 15.319], [0.13, 8.001, 18.187], [8.224, 6.101, 19.612], [1.991, 4.263, 12.324], [6.165, 5.21, 13.444], [4.56, 1.41, 15.915], [6.861, 1.994, 16.51]]}, "structure_after_r2SCAN": {"cell_angstrom": [10.5, 10.5, 29.0], "elements": "O Si O Si O O O Si Si Si Si O O O O O O O Si O O O O O O O O Si Si O O O Si Si Si Si O O O O O Si O Si Si O O Si O O O Si Si Si O O Si O O O O O O O O O O Si Si O O Si O O O O Hf O Hf O Hf O O O O O O O Hf O O O O Hf O Hf Hf Hf Hf Hf O O O O O O O O Hf Hf O O O O O O O O Hf Hf O O Hf O Hf O O Hf O Hf O Hf O O Hf O Hf O Hf Hf O Hf O O La O La O La O Tl O La O O O O O Tl La La O", "tags": "111000110111011110001100110111010010110011110001111000000001000001000001122112111111121221121221221122221211112111222112122222222112112122121122111111111111111111", "positions_angstrom": [[8.005, 2.429, 11.735], [7.276, 2.353, 14.447], [6.7, 2.707, 9.632], [8.991, 2.382, 6.287], [5.299, 9.043, 7.186], [9.316, 6.219, 5.201], [5.307, 0.539, 17.402], [9.301, 1.536, 11.206], [4.609, 7.704, 7.769], [1.578, 2.193, 9.716], [6.38, 2.588, 11.256], [4.197, 9.581, 11.132], [9.418, 9.768, 7.548], [0.172, 2.22, 10.524], [6.845, 5.709, 9.604], [2.601, 7.597, 10.301], [4.164, 5.25, 9.57], [3.86, 3.095, 8.074], [1.38, 1.75, 6.646], [6.755, 5.609, 5.193], [6.151, 1.77, 13.43], [4.984, 7.671, 9.315], [10.026, 8.776, 5.2], [5.055, 3.831, 5.934], [8.879, 2.051, 14.484], [8.629, 0.835, 9.869], [8.08, 2.36, 7.641], [3.777, 8.042, 11.367], [9.612, 5.86, 11.557], [8.344, 6.728, 12.073], [10.437, 7.407, 7.399], [5.278, 1.322, 11.026], [5.292, 5.45, 5.867], [2.692, 6.386, 6.218], [4.053, 0.516, 10.33], [8.342, 5.941, 8.827], [4.958, 6.845, 11.501], [9.412, 5.456, 9.925], [0.071, 2.704, 6.559], [8.96, 0.892, 5.582], [1.991, 3.812, 9.614], [1.83, 9.141, 13.127], [11.023, 6.787, 11.473], [1.088, 8.096, 10.712], [9.948, 10.167, 6.05], [8.339, 5.241, 7.386], [8.464, 3.611, 5.368], [7.528, 1.543, 8.902], [9.724, 0.526, 12.374], [1.401, 9.414, 11.587], [5.751, 3.974, 11.756], [4.161, 2.634, 6.552], [5.199, 0.071, 7.701], [8.218, 5.172, 5.767], [0.951, 0.298, 6.048], [2.693, 2.35, 5.88], [10.4, 7.28, 5.768], [2.547, 5.174, 7.311], [3.906, 0.121, 8.679], [0.03, 8.653, 9.647], [8.208, 7.57, 8.667], [5.4, 6.366, 7.234], [3.919, 6.022, 5.184], [6.625, 0.3, 8.409], [1.715, 1.569, 8.209], [2.696, 1.388, 10.599], [4.995, 1.237, 6.575], [9.597, 8.398, 8.398], [3.162, 4.442, 8.639], [3.12, 7.67, 7.112], [1.366, 6.71, 5.366], [5.384, 6.217, 9.98], [5.384, 3.768, 17.412], [1.784, 9.358, 23.161], [1.785, 5.86, 23.165], [0.099, 4.121, 17.433], [4.194, 3.953, 18.98], [1.782, 2.358, 23.162], [6.85, 9.518, 16.732], [0.199, 5.866, 19.444], [4.047, 0.551, 18.973], [5.398, 9.411, 19.569], [0.956, 6.108, 15.613], [5.023, 5.864, 19.38], [7.827, 0.369, 17.91], [4.189, 4.111, 21.152], [2.778, 7.206, 17.74], [9.438, 4.116, 21.15], [2.934, 7.609, 22.737], [5.469, 9.509, 15.115], [10.338, 9.396, 19.45], [9.442, 7.608, 21.152], [0.452, 8.532, 13.757], [2.931, 0.609, 22.734], [6.709, 0.611, 21.348], [1.271, 5.859, 17.576], [0.348, 9.358, 21.632], [5.599, 5.86, 21.636], [4.314, 7.782, 19.002], [9.166, 7.449, 19.074], [9.435, 0.615, 21.149], [1.464, 4.111, 21.347], [9.475, 9.362, 23.1], [9.473, 2.363, 23.101], [8.073, 3.729, 17.255], [9.476, 5.86, 23.107], [8.658, 9.318, 15.525], [1.325, 9.018, 16.0], [1.337, 9.506, 17.863], [9.22, 4.079, 18.961], [6.713, 4.112, 21.346], [2.937, 2.302, 19.142], [0.183, 2.395, 19.42], [10.046, 4.652, 12.562], [4.185, 0.61, 21.151], [7.036, 5.86, 23.164], [4.226, 9.361, 23.109], [2.622, 4.359, 17.774], [6.74, 2.231, 17.817], [8.18, 0.611, 22.733], [2.864, 9.338, 19.186], [4.226, 5.858, 23.105], [8.185, 7.609, 22.736], [1.468, 7.61, 21.346], [2.931, 4.108, 22.736], [7.032, 2.362, 23.163], [6.716, 7.609, 21.347], [5.595, 2.361, 21.635], [7.034, 9.359, 23.162], [9.353, 0.78, 19.082], [0.116, 0.691, 17.481], [5.596, 9.359, 21.636], [7.8, 8.127, 17.864], [5.332, 7.992, 17.259], [0.346, 2.361, 21.632], [2.641, 0.604, 17.342], [8.183, 4.111, 22.735], [1.46, 0.61, 21.345], [1.484, 2.433, 17.646], [0.348, 5.861, 21.636], [5.429, 2.271, 19.499], [10.062, 7.776, 15.469], [4.191, 7.616, 21.154], [4.222, 2.36, 23.104], [9.796, 4.226, 15.043], [8.67, 6.324, 15.406], [0.09, 0.562, 14.832], [8.12, 2.401, 19.388], [3.794, 7.773, 15.471], [2.476, -0.124, 13.926], [7.812, 9.375, 12.649], [3.08, 7.998, 12.908], [6.748, 5.75, 16.876], [1.22, 2.47, 15.621], [5.273, 6.229, 15.004], [7.279, 3.983, 14.592], [-0.026, 7.619, 17.542], [8.113, 5.754, 19.015], [2.051, 4.752, 12.256], [6.578, 5.618, 13.132], [4.46, 0.975, 14.997], [6.706, 1.66, 15.817]]}, "run_times": ["melt and quench of 2 cells with the learned potential PET-MAD, 64 runs (162 atoms): 4,202 to 8,250 s each on 4 vCPUs (AMD EPYC).", "r²SCAN relaxation, 127 runs (162 atoms): 141 to 1,299 s each on 16 vCPUs (AMD EPYC, Intel Xeon).", "HSE06 single point, 4 runs (162 atoms): 503 to 770 s each on 16 vCPUs (AMD EPYC, Intel Xeon)."]}